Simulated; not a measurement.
{"formula": "AuGa5Te8", "space_group": "C2", "property": "electric field gradients and quadrupole couplings", "method": {"name": "r²SCAN+rVV10", "program": "dft", "known_error": "These runs use's own PAW data, which differ from the ground state's."}, "notes": ["The gradients are for atoms at rest. Vzz is the tensor's principal value of largest size. A coupling is the size of eQVzz/h, for the isotope's tabulated quadrupole moment Q (Stone, IAEA, INDC(NDS)-0833, 2021). A site's number counts its element's sites in the structure's order.", "Spin–orbit coupling is left out, which can move the gradients at and beside Au and Te. In our tests it moved some heavy elements' by next to nothing, and Bi's in Bi₂Se₃ by over half.", "The remaining notes are on the crystal's structure and ground state.", "The ground state's two gaps alone don't show whether spin–orbit coupling has inverted the bands.", "Without spin–orbit coupling, a narrow gap in r²SCAN+rVV10 of a compound of Sb, Te, Hg or Tl can be too wide as well as too narrow.", "With spin–orbit coupling a gap in r²SCAN+rVV10 is usually too narrow, unless the bands are inverted, so it needn't be nearer the real one than the gap without."], "caution": "Some of these results are doubtful; see the notes after them.", "structure": {"cell": {"a": 8.474, "b": 11.872, "c": 8.479, "beta": 90.29}, "sites": [["Au", "2a", 0, 0, 0], ["Ga", "2a", 0, 0.4861, 0], ["Ga", "2b", 0, 0.0105, 0.5], ["Ga", "2b", 0, 0.4974, 0.5], ["Ga", "4c", 0.2351, 0.2481, 0.2494], ["Te", "4c", 0.0079, 0.6304, 0.2475], ["Te", "4c", 0.0274, 0.1363, 0.7466], ["Te", "4c", 0.2448, 0.868, 0.4825], ["Te", "4c", 0.2492, 0.3596, 0.9846]], "relaxed_in": "r²SCAN+rVV10", "starting_structure": "a guess, made by putting other elements into another crystal's structure, and relaxing or resizing it with learned potentials"}, "values": {"sites": {"Au": {"Vzz_1e21_V_per_m2": 2.19, "asymmetry": 0.4, "Vzz_axis": "at 44° to its shortest bond (to Te)", "isotope": "197Au", "quadrupole_coupling_size_MHz": 29.0, "highest_NQR_line_MHz": 14.9}, "Ga1": {"Vzz_1e21_V_per_m2": -4.4, "asymmetry": 0.99, "isotope": "69Ga", "quadrupole_coupling_size_MHz": 18.2, "highest_NQR_line_MHz": 10.5}, "Ga2": {"Vzz_1e21_V_per_m2": -4.37, "asymmetry": 0.95, "isotope": "69Ga", "quadrupole_coupling_size_MHz": 18.1, "highest_NQR_line_MHz": 10.3}, "Ga3": {"Vzz_1e21_V_per_m2": -0.62, "asymmetry": 0.39, "isotope": "69Ga", "quadrupole_coupling_size_MHz": 2.56, "highest_NQR_line_MHz": 1.31}, "Ga4": {"Vzz_1e21_V_per_m2": -4.07, "asymmetry": 0.88, "isotope": "69Ga", "quadrupole_coupling_size_MHz": 16.8, "highest_NQR_line_MHz": 9.42}, "Te1": {"Vzz_1e21_V_per_m2": -30.1, "asymmetry": 0.15}, "Te2": {"Vzz_1e21_V_per_m2": -30.2, "asymmetry": 0.58}, "Te3": {"Vzz_1e21_V_per_m2": -29.7, "asymmetry": 0.25}, "Te4": {"Vzz_1e21_V_per_m2": -32.9, "asymmetry": 0.55}}}, "ground_state": {"method": "r²SCAN+rVV10", "program": "dft", "energy_above_hull_meV_per_atom": 4, "magnetic_order": "none"}, "notes_on_the_results": {"notes": ["By Löwdin's projections in the DFT code, Au's d orbitals hold 9.78 electrons, and dxy + dx²−y² − (dxz + dyz)/2 − dz² is −0.01, with z along the axis of Vzz. These counts move charge from anions to cations, so they compare only between sites with like neighbours, and to about 0.03 electron. A positive imbalance makes Vzz more positive, but uneven p orbitals, which aren't counted, often outweigh it.", "The gradient at Au is less sure than the known error says. Those of linear gold(I) were 11 to 38% too small, and those of square-planar gold(III) up to 1.9 mm/s off, most of all where the measured one is near zero.", "Where the asymmetry is near 1, Vzz's sign and axis say little."]}, "run_times": {"this_property": ["r²SCAN+rVV10 single point with electric field gradients (14 atoms, 5×5×5 k-mesh): 2.7 min on 4 vCPUs (Intel Xeon).", "r²SCAN+rVV10 single point (14 atoms, 5×5×5 k-mesh): 37 s on 16 vCPUs (AMD EPYC).", "Together these used 21 vCPU-minutes."]}}